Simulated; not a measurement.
{"formula": "CoRh5", "space_group": "P4/mmm", "property": "relaxed structure and formation energy", "method": {"name": "r²SCAN", "program": "dft", "known_error": "On magnetic metals in our tests, it missed measured formation enthalpies by 0.08 eV per atom and volumes by 2% on average. Its competing phases and elements may have used any of our builds. Put on one zero, their energies agreed within 0.13 meV per atom in nine of ten, but about one magnetic run in fifty ended in another state."}, "notes": ["A learned potential took the relaxation's first steps, and DFT finished it. No distortion of lower symmetry was looked for, except any that an order of spins or orbitals brings, so the crystal may be unstable against one.", "The hull is built from a list of measured and predicted phases of these elements, in the same method. Most of those were relaxed by a learned potential and then loosely by DFT, which in a few left the potential's cell as it was.", "In our tests the cohesive energies of 22 transition metals missed by 0.4 eV per atom on average, and a compound carries its elements' errors in proportion.", "The states at the Fermi level are averaged over about 0.1 eV.", "A label such as Rh1 counts that element's sites, in the structure's order.", "The formation energy is relative to ferromagnetic fcc Co (lower in r²SCAN than its usual form) and fcc Rh.", "r²SCAN puts the magnetic metals Cr, Fe and Co too low in energy beside many of their compounds, so one that has been made can seem unstable, most of all where that element is among its competing phases. In our tests, the formation energies of CoSb, Co₂P, Zr₂Co, HfCo₂, FeGe, FeSi and Cr₃Si lay about 0.1 to 0.2 eV per atom above measured ones, but those of Pt's alloys with Cr or Fe (CrPt₃, FePt, FePt₃ and Fe₃Pt) lay about as far below.", "r²SCAN can give a metal moments that are too large, or that the real one lacks, and can choose the wrong order."], "structure": {"cell": {"a": 2.683, "c": 11.129}, "sites": [["Co", "1a", 0, 0, 0], ["Rh", "1d", 0.5, 0.5, 0.5], ["Rh", "2g", 0, 0, 0.3299], ["Rh", "2h", 0.5, 0.5, 0.1567]], "relaxed_in": "r²SCAN", "before_relaxation": {"source": "a calculated one from the Alexandria database", "space_group": "P4/mmm", "cell": {"a": 2.708, "c": 11.197}, "sites": [["Co", "1a", 0, 0, 0], ["Rh", "1d", 0.5, 0.5, 0.5], ["Rh", "2g", 0, 0, 0.3288], ["Rh", "2h", 0.5, 0.5, 0.1555]]}}, "values": {"formation_energy_eV_per_atom": 0.019, "energy_above_hull_meV_per_atom": 28, "cohesive_energy_eV_per_atom": 5.3, "band_gap_eV": 0.0, "states_at_fermi_level_per_eV_per_atom": 1.15, "unenhanced_sommerfeld_coefficient_mJ_per_K2_per_mol_of_atoms": 2.72, "density_g_per_cm3": 11.89, "volume_Å3_per_atom": 13.35, "magnetic_order": "antiferromagnetic", "kind_of_order_is_decided_in_this_method": true, "net_moment_μB_per_formula_unit": 0.0, "dimensions_of_bonding": 3, "is_polar": false, "nearest_neighbours_Å": {"Co–Rh": 2.58, "Rh–Rh": 2.68}, "neighbours": {"Co": "8 Rh at 2.58 Å and 4 Co at 2.68 Å [cuboctahedron]", "Rh1": "12 Rh at 2.68 Å [cuboctahedron]", "Rh2": "12 Rh (8 at 2.68 and 4 at 2.70 Å) [cuboctahedron]", "Rh3": "4 Co at 2.58 Å and 8 Rh (4 at 2.68 and 4 at 2.70 Å) [cuboctahedron]"}, "lowest_mixture_of_other_formulas": [{"formula": "Rh", "share_of_atoms": 0.691}, {"formula": "Co7Rh6", "space_group": "R-3m", "share_of_atoms": 0.309, "formation_energy_eV_per_atom": -0.029, "structure_is_from": "our own calculations"}], "energy_above_that_mixture_meV_per_atom": 28}, "notes_on_the_results": {"notes": ["Another structure of this formula, one from Alexandria in space group P-3m1, lies 7 meV per atom above the crystal."]}, "run_times": {"relaxation_and_ground_state": ["The learned potential PET-OMat, first guess at the structure, which DFT may not use (6 atoms): 12 s on 4 vCPUs (AMD EPYC).", "r²SCAN single point, 10 runs: from 14 s (6 atoms, 128 k-points, spin-polarised) to 90 s (6 atoms, 1,296 k-points, spin-polarised) on 4 vCPUs (Intel Xeon), summing to 6.9 min.", "r²SCAN single point, 8 runs (spin-polarised): from 12 s (12 atoms, 648 k-points) to 53 s (24 atoms, 144 k-points, light settings) on 16 vCPUs, summing to 3.7 min.", "r²SCAN relaxation, 6 runs (spin-polarised): from 15 s (6 atoms, 484 k-points, 5 steps) to 58 s (12 atoms, 648 k-points, 6 steps) on 16 vCPUs (Intel Xeon), summing to 2.7 min.", "r²SCAN single point with band energies (12 atoms, 648 k-points, bands at 155 k-points, spin-polarised): 23 s on 16 vCPUs (AMD EPYC).", "Together these used 2.3 vCPU-hours."]}}